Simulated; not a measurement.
{"formula": "RbKPtP2", "space_group": "Cmcm", "property": "refractive index and optical absorption", "method": {"name": "r²SCAN+rVV10 by independent particles, moved to HSE06's gap, without excitons, local fields, phonons or spin–orbit coupling", "program": "dft", "known_error": "In our tests on 54 crystals with direct gaps over 1.2 eV, it missed the refractive index measured below the gap by 3% on average, while Abbe numbers were about a quarter too high, and absorption near the edge was often only half the measured."}, "notes": ["If p, d or f levels of Pt form a band edge, spin–orbit coupling mixes them, which can brighten a weak or forbidden transition, though not one that parity forbids, and can shrink the spread between polarisations.", "The onsets share the error of HSE06's gap. In our tests on nine compounds of Pd, Pt or Ir without moments, none an oxide, fluoride or chloride, HSE06 missed the measured gap by 0.3 eV on average, either way.", "Coordinates of k are in the reciprocal axes of the conventional cell."], "caution": "Some of these results are doubtful; see the notes after them.", "structure": {"cell": {"a": 6.199, "b": 14.765, "c": 5.973}, "sites": [["Rb", "4c", 0, 0.2095, 0.25], ["K", "4c", 0, 0.5703, 0.25], ["Pt", "4a", 0, 0, 0], ["P", "8g", 0.176, 0.8957, 0.25]], "relaxed_in": "r²SCAN+rVV10", "starting_structure": "a calculated one, made by putting other elements into a structure from the Materials Project or the Crystallography Open Database and relaxing it with the learned potential PET-OMat"}, "values": {"refractive_index_at_long_wavelengths": 2.84, "electronic_permittivity": 8.21, "refractive_index_at_589_nm": 3.41, "refractive_index_at_589_nm_by_polarisation": {"along a": 2.98, "along b": 3.45, "along c": 3.79}, "birefringence_at_long_wavelengths": 0.815, "birefringence_at_589_nm": 0.812, "abbe_number": null, "onset_of_direct_absorption_at_1_per_μm_eV": 1.32, "onset_above_band_gap_eV": 0.08, "onset_of_direct_absorption_at_10_per_μm_eV": 1.85, "direct_absorption_at_589_nm_per_μm": 18, "efficiency_of_an_ideal_solar_cell_0.5_μm_thick_by_direct_absorption_percent": 30.7}, "ground_state": {"method": "r²SCAN+rVV10", "program": "dft", "energy_above_hull_meV_per_atom": 32, "magnetic_order": "none"}, "notes_on_the_results": {"notes": ["Every transition is moved up by 0.52 eV, which makes the least direct gap 1.26 eV, as in HSE06. The band gap in HSE06 is 1.24 eV, and without phonons nothing is absorbed between the two.", "The transition across r²SCAN+rVV10's least direct gap, at the zone-boundary point k = (0.5, 0.5, 0), is forbidden or nearly so: its Kane energy 2|p|²/m is under 0.01 eV. The first transition at that point whose mean Kane energy is 1 eV or more lies 0.84 eV higher.", "Some polarisation reaches 1 per μm at 1.30 eV, and at 2.20 eV all of them do, a spread of 0.90 eV. By axis, it is first reached at 2.01 eV along a, 2.20 eV along b and 1.30 eV along c.", "Up to 8 eV, the mean ε₂, smoothed by 0.1 eV, has peaks of 13 at 2.7 eV and 5.3 at 5.0 eV.", "Light of 589 nm lies above the direct gap, so the index there is the real part of a complex one, which we haven't tested and which can change fast with the wavelength. The mean index rises by 0.6714 from 656 to 486 nm, for an Abbe number of 3.6, which doesn't count, since the crystal absorbs at or near those wavelengths.", "The mean indices, the absorption, its onsets and the efficiency are from n and k averaged over the three principal polarisations, whose permittivities are the eigenvalues of the complex tensor. The electronic permittivity is the mean of those eigenvalues in the static limit, and so needn't be the mean index squared. At 589 nm the three polarisations have indices of 2.98, 3.45 and 3.79, and coefficients 4πk/λ of 1.3, 0.71 and 52 per μm. Where the polarisations differ much, a real film or powder can be far from their mean, depending on its grains' size and orientation.", "Sunlight (AM1.5G) offers 38.2 mA/cm² above the band gap of 1.24 eV, of which a film 500 nm thick on a mirror, with no reflection at its front, absorbs 35.4. With only the radiative loss of a perfect absorber with that gap, a film's efficiency would be 30.7%.", "Spin–orbit coupling, which is left out, narrows the least direct gap by 0.06 eV, and may move the onsets by as much.", "The remaining notes are on the crystal's structure and ground state.", "At its size, the gap in r²SCAN+rVV10 is typically 20 to 40% too narrow, by our tests, and can be under half the real one."]}, "run_times": {"this_property": ["HSE06 single point with band energies (10 atoms, 75 k-points, bands at 6 k-points): 21 s on 16 vCPUs (Intel Xeon).", "r²SCAN+rVV10 single point with independent-particle optics (10 atoms, 120 k-points, 60-point k-mesh for the optics, 106 bands, k·p interpolation between the k-points): 43 s on 4 vCPUs (AMD EPYC).", "r²SCAN+rVV10 single point with independent-particle optics (10 atoms, 120 k-points, 1 k-point for the optics, 26 empty bands): 23 s on 4 vCPUs (AMD EPYC).", "Together these used 10 vCPU-minutes."]}}